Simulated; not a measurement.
{"film": "amorphous In–Si oxide (In:Si = 5:1)", "defect": "one H in an oxygen vacancy", "series": "Single H atoms in oxygen vacancies in amorphous In–Si oxide (In:Si = 5:1), from site to site", "method": "Plane-wave PAW DFT in our DFT code, at the one k-point (¼, ¼, ¼) and at the film's own fixed lattice. r²SCAN found the structures, with the middle of a smooth cutoff at 330 eV in the searches and then at 540 eV. HSE06, DD-PBE0 and HISS are single points at those structures, at 510 eV. DD-PBE0 has 1/ε∞ = 0.274 of exact exchange, by the film's calculated ε∞, and HISS is a double range-separated hybrid. An even number of electrons was relaxed without spin, and then tested for a lower magnetic state in r²SCAN, but in the hybrids only at saddles with a narrow gap. \"HSE06, relaxed\" is no single point, but has each structure converged again in HSE06. At each charge DFT relaxed starting structures about the site, and for a full shell that stayed there a learned potential proposed more. The lowest form at the site was taken, which needn't be the lowest in the cell. Where hops were searched, it then settled, step by step, into any lower minimum that it reaches with its electrons kept, either over less than 0.2 eV or, if that minimum is no hop away, by a way no higher than its lowest hop. Values are for the settled form unless they say otherwise. Only forms with the H on metal were searched, and a hydroxyl beside trapped electrons may lie lower, as one did by 1.1 eV in r²SCAN in a cell of amorphous SnO₂. Further electrons count as the defect's if a metal within 4.2 Å of the H has a good share of them, so their trap may be a new bond beside it. Some starts at −1 moved metals, an O or the H by 1 to 3 Å to make room for one, and how fast such a form arises is unknown. The learned potential followed up only the first round of those starts, and only where that gave a new or lower form. A formation energy has the Fermi level at the conduction edge, counts O from ½O₂ and H from ½H₂ at rest, and has Kumagai and Oba's correction for a charge's images. A level (q/q′) is the Fermi level at which those charges tie. Levels are counted from the same method's conduction edge in the perfect cell, with its atoms at rest, so a negative one is in the gap and a positive one in the band. That edge is at Γ, from a 2×2×2 mesh. Electrons that spread over more than a quarter of the atoms are the band's, and give no value. Atoms' shares and charges, lengths and harmonic wavenumbers are r²SCAN's. A free energy adds the ideal gas and three modes for each atom that comes or goes, and no other change in the film's vibrations or edges. To see whether the glass itself had relaxed, each full shell's form was undone, with any missing O put back in the best of up to 25 holes. A form one hop away wasn't, and may include such a gain. It's the end of one of the lowest few hops, and others may end lower. A metal counts as bonded to O and to H within 2.65 and 2.45 Å for In and 2.15 and 1.95 Å for Si. A bond to O is broken or made if it passes that by 0.15 Å on both sides. Coordinates are in Å from the O, the vacant site, the H or the middle of two H.", "film's_making": "The film is modelled by 6 cubic and periodic cells of 155 atoms, with no surface and no hydrogen of their own. They're fully oxidised (In at +3, Si at +4), so no cation dopes them, and they have no carriers. A learned potential cooled each from a melt, at 30 K/ps from 1,900 to 700 K, at no pressure. Its cations began mixed at random, and cells so small can't show whether they would separate. r²SCAN relaxed the cells to zero pressure, though a cube keeps a shear stress, mostly of 1 to 2 GPa, and aged them: it put a vacancy (neutral, and +2) or a proton at each O, or a hydride beside each metal atom, relaxed, undid that and relaxed again, and kept forms that were over 0.04 eV lower with no O–O or metal–metal bond. A wider search can still find lower ones. A sputtered or ALD film isn't made so, and its structure may differ.", "known_errors": "A random sample of defects was repeated, across some tens of amorphous oxides of In or Sn with various other cations. At the same structures, 34 r²SCAN levels differed in VASP by 0.03 eV, and 70 formation energies by 0.05 (root mean squares; 2 and 4% of the gap). From each method's conduction edge, 136 levels lay on average 0.53 eV higher in r²SCAN than in the RPA with G₀W₀'s edge, and 0.38 higher in HSE06 (20 and 14% of G₀W₀'s gap). DD-PBE0's and HISS's differed from the RPA's by 2 and 4% of it (root mean squares), though their gaps are 19 and 23% wider. None of those was a one-electron level, or that of a hydroxyl's own search. The following tests are of the same methods in amorphous In–Ga–Zn oxides, and not in this film. At 34 sites r²SCAN's search was repeated with twice the effort and another seed. Of their 60 forms, 49 kept their energy within 0.05 eV. Seven came out lower, by up to 0.4 eV (about 30% of r²SCAN's gap), and four higher, by up to 0.75. Forms in five compositions were relaxed again in cells eight times as large, in r²SCAN at the lower cutoff and with no new search. Some bare vacancies then gave their electrons to the band, and fell by 0.4 to 1.5 eV (30% of r²SCAN's gap or more), so the small cell can hold forms that a film wouldn't. They were all three neutral ones whose filled level lay within 0.3 eV of the conduction edge, three of 13 from there to 0.7, and seven of nine at +1 within 0.6, but none of 13 deeper forms. With electrons kept at the defect, 39 levels moved by 0.05 eV (root mean square; 4% of that gap), and 81 formation energies by 0.06, but 20 others, in which more than five atoms move over 0.5 Å, by 0.18 (15%). Those tests were made before starts that rearrange the film were added at −1. With about twice the starts, that form's energy then stayed within 0.05 eV at 11 of 16 sites, fell at two, by up to 0.7 eV (about half of r²SCAN's gap), and rose at three, by up to 0.5. In cells eight times as large, 20 forms with two electrons trapped beside one H were relaxed again too. Five of the nine whose filled level lay over r²SCAN's conduction edge or within 0.3 eV of it gave them to the band, but none of 11 deeper ones. With their electrons kept, their levels moved by 0.05 eV (root mean square; 3% of r²SCAN's gap).", "lab_check": "Nothing that this method gives for defects in this film has been checked against measurements. Against six measured amorphous oxides with Sn or Mg, HSE06's gaps were on average 31% too narrow, and HISS's and DD-PBE0's 12 and 15% off (root mean squares). What follows is of the same method in oxides of In, Ga and Zn alone. We found no measured thermodynamic level or formation energy of this defect in an amorphous film, so those and their trends with composition are unchecked. In crystalline ZnO, r²SCAN makes H on an O site a shallow donor, as is observed. Five of hydrogen's harmonic wavenumbers in crystalline ZnO and In₂O₃ were 5.3% from measured ones in r²SCAN (root mean square, with the stretches' anharmonicity taken out), which just misses our bar of 5%. This defect's two were 8% low and 5% high. HSE06's gap of amorphous InGaZnO₄ is 21% under measured ones, and DD-PBE0's and HISS's are 8 to 9% over.", "cell": {"atoms": "In50 Si10 O95", "side_Å": 12.66, "film's_density_g/cm³": 6.14}, "site": "cell 4, site 76 (In2Si), an O that was chosen at random, apart from its cell's others", "that_O_in_the_perfect_film": {"its_metals_(and_how_many_O_each_has)": "Si at 1.65 Å (4 O), In at 2.10 Å (4 O), In at 2.15 Å (6 O)", "Bader_charge_e": -1.48, "electron's_potential_energy_over_the_mean_at_O_eV": -0.76, "atoms_within_3.5_Å_xyz": "O 0.00 0.00 0.00; Si -1.56 0.44 -0.33; In 0.84 0.93 1.69; In 1.29 -1.10 -1.33; O -1.51 1.31 -1.68; O -2.06 1.29 0.97; O -0.07 -2.56 0.96; O -2.58 -0.79 -0.61; O 1.41 2.57 -0.76; O -0.05 -2.72 -1.52; O 2.80 0.92 1.07; O 2.89 -1.61 0.08; O 2.37 0.40 -2.48; O 0.44 2.98 1.72; O -0.14 -0.58 -3.44"}, "cell's_gap_eV": {"r²SCAN": 1.21, "HSE06": 2.25, "DD-PBE0": 3.18, "HISS": 3.22, "HSE06, relaxed": 2.38}, "calculated_static_permittivity_in_the_correction": 13.7, "charges": [{"charge": "+1", "starting_structures": "28", "hydrogen_is": "H on metal", "hydrogen": [{"nearest_O_Å": 2.665, "its_metals": "In at 1.83 Å (3 O), In at 1.94 Å (4 O)", "Bader_charge_e": -0.38}], "from_the_chosen_site_Å": 0.46, "film's_change": {"furthest_move": "In by 1.40 Å", "move_over_0.5_Å": "1 In, 1 Si and 2 O", "bonds_broken": "4 In–O", "bonds_made": "4 In–O and 1 Si–O"}, "atoms_within_3.5_Å_xyz": "H 0.00 0.00 0.00; In 0.35 0.86 1.58; In 1.00 -1.06 -1.28; O -0.51 -2.35 1.14; O 0.99 2.51 -0.69; O 2.42 0.97 1.11; O -0.53 -2.54 -1.32; O -2.08 1.34 -1.66; O 2.62 -1.53 0.06; O -2.73 1.31 0.93; O 2.19 0.33 -2.41; Si -3.21 0.91 -0.59; O -0.04 2.92 1.76; O -0.42 0.33 3.42; O -0.56 -0.42 -3.41; Si 3.42 -0.23 0.63; Si -1.03 -3.34 0.00", "H's_wavenumbers_cm⁻¹": [1487, 845, 618], "formation_energy_eV": {"r²SCAN": 3.42, "HSE06": 3.31, "DD-PBE0": 3.7, "HISS": 3.85, "HSE06, relaxed": 3.36}, "of_which_the_images'_correction_in_r²SCAN_eV": 0.05, "to_add_for_a_free_energy_eV": {"for its O, against 0.2 bar of O₂": {"100 °C": -0.41}, "for its H, against 0.05 bar of H₂": {"100 °C": 0.3}, "note": "Those two gases can't be in equilibrium together. In H₂, water sets a far lower potential for O, which wasn't calculated."}}, {"charge": "0", "starting_structures": "6, of which 6 gave electrons to the conduction band", "no_form": "r²SCAN found none here, and the hybrids weren't tried."}, {"charge": "−1", "starting_structures": "60, of which 38 gave electrons to the conduction band, 2 trapped their charge elsewhere in the film and 3 went to another place or bonding", "hydrogen_is": "H on metal", "hydrogen": [{"nearest_O_Å": 2.337, "its_metals": "Si at 1.47 Å (3 O)", "Bader_charge_e": -0.75}], "trapped_electrons": {"of_the_highest_filled_level": "In with 4 O has 20% (and gains 0.55 e), In with 3 O has 19% (and gains 0.55 e)", "closest_of_those_metals": "In–In at 3.01 Å, against 3.66 in the perfect film"}, "from_the_chosen_site_Å": 1.26, "film's_change": {"furthest_move": "O by 0.45 Å"}, "atoms_within_3.5_Å_xyz": "H 0.00 0.00 0.00; Si -0.85 0.93 -0.75; O -1.98 -0.10 -1.24; O 1.10 -2.03 0.47; O -1.32 1.99 0.39; In 1.91 1.39 0.88; O -0.17 1.65 -2.02; In 2.35 -0.41 -1.49; O 0.92 -1.99 -1.98; Si 0.42 -2.87 -0.70; In -2.52 -1.62 0.23; O -1.44 -1.61 2.23; In 0.72 -1.87 2.45; O -1.20 -2.99 -0.69; O 1.21 1.16 2.89", "H's_wavenumbers_cm⁻¹": [2240, 905, 822], "trapped_electrons'_Kohn–Sham_level_eV": {"r²SCAN": -0.04, "HSE06": -0.51, "DD-PBE0": -1.31, "HISS": -0.93, "HSE06, relaxed": -0.65}, "formation_energy_eV": {"r²SCAN": 5.9, "HSE06": 5.57, "DD-PBE0": 5.25, "HISS": 5.69, "HSE06, relaxed": 5.55}, "of_which_the_images'_correction_in_r²SCAN_eV": 0.1, "to_add_for_a_free_energy_eV": {"for its O, against 0.2 bar of O₂": {"100 °C": -0.41}, "for its H, against 0.05 bar of H₂": {"100 °C": 0.36}, "note": "Those two gases can't be in equilibrium together. In H₂, water sets a far lower potential for O, which wasn't calculated."}}], "level_(+1/−1)_from_the_conduction_edge_eV": {"r²SCAN": 1.24, "HSE06": 1.13, "DD-PBE0": 0.77, "HISS": 0.92, "HSE06, relaxed": 1.1}, "stable_charge_at_the_conduction_edge,_before_any_hop": {"r²SCAN": "+1", "HSE06": "+1", "DD-PBE0": "+1", "HISS": "+1", "HSE06, relaxed": "+1"}, "those_methods_agree_on_it": true, "formation_energy_of_this_site's_vacancy_with_no_H,_before_any_settling_elsewhere,_by_charge_eV": {"+2": {"r²SCAN": 3.66, "HSE06": 3.74, "DD-PBE0": 4.56, "HISS": 4.77, "HSE06, relaxed": 3.89}, "0": {"r²SCAN": 4.9, "HSE06": 4.7, "DD-PBE0": 4.76, "HISS": 5.19, "HSE06, relaxed": 4.67}}, "energy_of_filling_it_from_H₂,_for_each_H,_with_electrons_at_the_conduction_edge_eV": {"from charge 0 to +1": {"r²SCAN": -1.48, "HSE06": -1.38, "DD-PBE0": -1.06, "HISS": -1.34, "HSE06, relaxed": -1.31}, "from charge +2 to +1": {"r²SCAN": -0.24, "HSE06": -0.43, "DD-PBE0": -0.85, "HISS": -0.92, "HSE06, relaxed": -0.53}}, "notes": ["At charge +1, the film doesn't go back once the defect is undone, but in r²SCAN stays 1.81 eV over where it began.", "At charge −1, in r²SCAN, the highest filled level lies over the conduction edge or within 0.3 eV of it, so in a larger cell the band may take its electrons.", "At charge −1, a start whose charge was trapped further off, and so doesn't count as this defect's, lay 1.2 eV lower in the search.", "At charge −1, a start in which the vacancy or its H went to another place or bonding lay 0.5 eV lower in the search."], "note_on_the_runs": "A run of rough relaxations has up to four, with the time of all and the steps of the longest.", "run_times": ["rough r²SCAN relaxations of a search, in our DFT code, 40 runs (155 atoms): 63 to 1,802 s each on 4 vCPUs (AMD EPYC, Intel Xeon).", "relaxations with a learned potential, and not DFT, 2 runs (155 atoms): 6 to 9 s each on one shared H100.", "r²SCAN relaxation and single point, in our DFT code, 4 runs (155 atoms): 212 to 314 s each on 8 vCPUs (AMD EPYC, AMD EPYC 9755, Intel Xeon).", "single points in HSE06, DD-PBE0, HISS, with the search for lower states, in our DFT code, 3 runs (155 atoms): 38 to 39 s each on one H100.", "HSE06 relaxation and single point, in our DFT code, 3 runs (155 atoms): 20 to 21 s each on one H100.", "r²SCAN force constants by finite differences, in our DFT code, 3 runs (155 atoms): 236 to 320 s each on 8 vCPUs (AMD EPYC 9755, Intel Xeon).", "the molecule O₂ in each method, in our DFT code (2 atoms): 195 s on 8 vCPUs (AMD EPYC).", "the molecule H₂ in each method, in our DFT code (2 atoms): 158 s on 8 vCPUs (AMD EPYC).", "single points in r²SCAN, HSE06, DD-PBE0, HISS, with the search for lower states, in our DFT code (155 atoms): 109 s on one H100.", "single points in HSE06, with the search for lower states, in our DFT code (155 atoms): 34 s on one H100."]}